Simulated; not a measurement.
{"formula": "Y2Sc2C", "space_group": "P-3m1", "property": "Bader charges", "method": {"name": "r²SCAN, with Bader's analysis of the density", "program": "our DFT code", "known_error": "In our tests on over 100 crystals, our DFT code's and VASP's mean charges of an element differed by 0.01 e in the median, and by about 0.3 e at most, in perchlorates, where our DFT code's match a calculation with all the electrons."}, "notes": ["A Bader charge is not an oxidation state: in a salt it's usually smaller, and in an alloy it also counts how the atoms share the space.", "Our own script averages the atoms' charges, and gives any maximum of the density on a bond between two like atoms of a non-metal or metalloid to those atoms.", "Electrons between the atoms, as in an electride, count as an atom's unless the density has a maximum there.", "The remaining notes are on the crystal's structure and ground state.", "r²SCAN can give a metal moments that are too large, or that the real one lacks, and can choose the wrong order."], "caution": "Some of these results are doubtful; see the notes after them.", "values": {"mean_charges_e": {"Y": null, "Sc": 1.47, "C": -2.37}, "mean_basin_volumes_Å3": {"Y": 34.1, "Sc": 14.1, "C": 20.3}, "electrons_outside_the_atoms_per_formula_unit": null}, "structure": {"cell": {"a": 3.422, "c": 11.693}, "sites": [["Y", "2d", "1/3", "2/3", 0.3755], ["Sc", "2d", "1/3", "2/3", 0.8967], ["C", "1a", 0, 0, 0]], "relaxed_in": "r²SCAN", "starting_structure": "a calculated one from the Open Quantum Materials Database"}, "ground_state": {"method": "r²SCAN", "program": "our DFT code", "energy_above_hull_meV_per_atom": 75, "magnetic_order": "antiferromagnetic", "kind_of_order_is_decided_in_this_method": false}, "notes_on_the_results": {"notes": ["The density has maxima away from the nuclei, whose 0.21 electrons per formula unit belong to no atom.", "Some are so faint that a small change of the density could remove them. Y has −0.18 e with them and about −0.28 without, so its charge is not settled.", "The remaining notes are on the crystal's structure and ground state.", "The magnetic order is undecided, since the lowest states are too close to rank with confidence."]}, "run_times": {"this_property": ["Our DFT code, r²SCAN single point with Bader charges (10 atoms, 450 k-points, spin-polarised): 31 s on 16 vCPUs (AMD EPYC)."]}}